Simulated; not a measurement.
{"series": "Scattering at the faces of NiAl (CsCl type), with a quarter of a further layer, on random sites", "what_changes": "the face", "about": "These values are gathered from the members' own records, and the series may have further members that aren't given here. A pair of members is compared in the methods that have both. The methods disagree on it if two put it in opposite orders, each by more than any stated margin, and it's otherwise too close to tell if one is within that margin. Signs are counted likewise. A percentage is null where the mean size is within the margin. Agreement between methods doesn't show that they're right.", "quantities": [{"quantity": "drift_lost", "methods_and_checks": ["Plane-wave PAW DFT in the DFT code gave the probabilities with which the face reflects each Bloch state at the Fermi level of a half-infinite crystal into each other one. Boltzmann's equation then gave what that costs a current along the face, with the crystal's own band velocities and one mean free path for all states. Nothing is fitted. Structures were relaxed in r²SCAN (with rVV10 under a sheet), in cells about 1 nm wide, but for steps and ordered layers. A learned potential first relaxed any defects and roughness, and annealed or melted any cover that was laid at random, which may have ordered. All methods share those structures. Faces and their endings were chosen by their geometry, and not by their energies. drift_lost is 0 for a face that keeps every electron's velocity along it, and 1 for a diffuse one, and it passes 1 where electrons are turned back. One minus it is the specularity that gives a thick film the same resistivity under Fuchs' boundary condition on this crystal's own Fermi surface. That isn't the one that the free-electron formula would fit, nor the share that keeps its wavevector. The added resistivity times the thickness is for one such face on a film that is much thicker than the mean free path, and doesn't depend on that path. Both are means over the current's directions in the face, unless one is named. A point defect's cross-section is the rise in drift_lost over the flat bare face's, times the area for each defect. The atoms are frozen. Left out are roughness on scales beyond the cell, any conduction by surface states or by a covering layer itself, collisions while an electron lingers at the face, and a thin film's own quantised bands. This method missed its lab check. The main method differed from 14 measured rises in resistivity of thin single-crystal films, of 6 elemental metals, by a factor of 1.8 on average (all too low), with a guessed roughness or cover and the other face diffuse. In the one magnet it was over fourfold too low. It differed from 12 measured effects of covering or roughening a face by a factor of 2.0 on average, and on differences between one metal's covers did hardly better than predicting none. Nearly all of those measurements are from one laboratory. No compound has a firm check. Earlier calculations of scattering at faces missed too. For adsorbates in eight small cells, a cutoff of 570 eV, a thicker slab and a denser self-consistent mesh each moved drift_lost by at most 1.5%, four times the summed k-points by at most 3% (but one bare face's by 7%), and a deeper and finer relaxation by at most 6%. Cells 1.5 times as wide moved it by at most 3% for four rough faces and by +13% for an oxidised one, and raised four lone adsorbates' cross-sections by 0 to 23%. A smearing of 0.2 eV can itself change a face's reflections. Quantum wave packets, in tight-binding models fitted to DFT, were run on wide unrelaxed films 4 to 10 nm thick, with a lifetime of 15 fs. Their rise over the bulk's resistivity was the following multiple of this model's for the same finite film: 1.07 to 1.4 for rough Cu(111) and Cu(100), 1.4 to 1.6 for rough Rh(111), 1.6 to 2.4 for rough Mo(100), 0.8 to 0.9 for flat Cu(111), 1.2 to 1.3 for flat Rh(111), and 1.6 to 1.9 for flat Mo(100). On flat Cu(100) they gave a rise of 2 to 4%, where this model gives under 0.5%."], "members": [{"member": "NiAl(100), ending in Al", "note": "A whole layer of the conductor is 2.86 Å thick.", "r²SCAN": 0.759, "PBEsol": 0.74, "LAK": 0.761}, {"member": "NiAl(110)", "note": "A whole layer of the conductor is 2.02 Å thick.", "r²SCAN": 0.655, "PBEsol": 0.632, "LAK": 0.671}], "agreement": {"margin": 0.02, "all methods": {"on_each_member's_sign": {"agree": 2, "disagree": 0}, "on_each_pair's_order": {"agree": 1, "disagree": 0}}, "PBEsol against r²SCAN": {"on_each_member's_sign": {"agree": 2, "disagree": 0}, "on_each_pair's_order": {"agree": 1, "disagree": 0}, "mean_difference": -0.021, "mean_absolute_difference_as_percent_of_the_mean_size": 3.0, "mean_absolute_difference_in_changes_between_members_as_percent_of_their_mean_size": 3.8}, "LAK against r²SCAN": {"on_each_member's_sign": {"agree": 2, "disagree": 0}, "on_each_pair's_order": {"agree": 1, "disagree": 0}, "mean_difference": 0.009, "mean_absolute_difference_as_percent_of_the_mean_size": 1.3, "mean_absolute_difference_in_changes_between_members_as_percent_of_their_mean_size": 13.5}}}, {"quantity": "one face's added resistivity times the film's thickness, in µΩ cm nm", "methods_and_checks": ["Plane-wave PAW DFT in the DFT code gave the probabilities with which the face reflects each Bloch state at the Fermi level of a half-infinite crystal into each other one. Boltzmann's equation then gave what that costs a current along the face, with the crystal's own band velocities and one mean free path for all states. Nothing is fitted. Structures were relaxed in r²SCAN (with rVV10 under a sheet), in cells about 1 nm wide, but for steps and ordered layers. A learned potential first relaxed any defects and roughness, and annealed or melted any cover that was laid at random, which may have ordered. All methods share those structures. Faces and their endings were chosen by their geometry, and not by their energies. drift_lost is 0 for a face that keeps every electron's velocity along it, and 1 for a diffuse one, and it passes 1 where electrons are turned back. One minus it is the specularity that gives a thick film the same resistivity under Fuchs' boundary condition on this crystal's own Fermi surface. That isn't the one that the free-electron formula would fit, nor the share that keeps its wavevector. The added resistivity times the thickness is for one such face on a film that is much thicker than the mean free path, and doesn't depend on that path. Both are means over the current's directions in the face, unless one is named. A point defect's cross-section is the rise in drift_lost over the flat bare face's, times the area for each defect. The atoms are frozen. Left out are roughness on scales beyond the cell, any conduction by surface states or by a covering layer itself, collisions while an electron lingers at the face, and a thin film's own quantised bands. This method missed its lab check. The main method differed from 14 measured rises in resistivity of thin single-crystal films, of 6 elemental metals, by a factor of 1.8 on average (all too low), with a guessed roughness or cover and the other face diffuse. In the one magnet it was over fourfold too low. It differed from 12 measured effects of covering or roughening a face by a factor of 2.0 on average, and on differences between one metal's covers did hardly better than predicting none. Nearly all of those measurements are from one laboratory. No compound has a firm check. Earlier calculations of scattering at faces missed too. For adsorbates in eight small cells, a cutoff of 570 eV, a thicker slab and a denser self-consistent mesh each moved drift_lost by at most 1.5%, four times the summed k-points by at most 3% (but one bare face's by 7%), and a deeper and finer relaxation by at most 6%. Cells 1.5 times as wide moved it by at most 3% for four rough faces and by +13% for an oxidised one, and raised four lone adsorbates' cross-sections by 0 to 23%. A smearing of 0.2 eV can itself change a face's reflections. Quantum wave packets, in tight-binding models fitted to DFT, were run on wide unrelaxed films 4 to 10 nm thick, with a lifetime of 15 fs. Their rise over the bulk's resistivity was the following multiple of this model's for the same finite film: 1.07 to 1.4 for rough Cu(111) and Cu(100), 1.4 to 1.6 for rough Rh(111), 1.6 to 2.4 for rough Mo(100), 0.8 to 0.9 for flat Cu(111), 1.2 to 1.3 for flat Rh(111), and 1.6 to 1.9 for flat Mo(100). On flat Cu(100) they gave a rise of 2 to 4%, where this model gives under 0.5%."], "members": [{"member": "NiAl(100), ending in Al", "note": "A whole layer of the conductor is 2.86 Å thick.", "r²SCAN": 8.64, "PBEsol": 8.49, "LAK": 8.58}, {"member": "NiAl(110)", "note": "A whole layer of the conductor is 2.02 Å thick.", "r²SCAN": 9.07, "PBEsol": 8.7, "LAK": 9.34}], "agreement": {"margin": 0.3, "all methods": {"on_each_member's_sign": {"agree": 2, "disagree": 0}, "on_each_pair's_order": {"agree": 0, "disagree": 0, "too_close_to_tell": 1}}, "PBEsol against r²SCAN": {"on_each_member's_sign": {"agree": 2, "disagree": 0}, "on_each_pair's_order": {"agree": 0, "disagree": 0, "too_close_to_tell": 1}, "mean_difference": -0.26, "mean_absolute_difference_as_percent_of_the_mean_size": 2.9, "mean_absolute_difference_in_changes_between_members_as_percent_of_their_mean_size": 51.2}, "LAK against r²SCAN": {"on_each_member's_sign": {"agree": 2, "disagree": 0}, "on_each_pair's_order": {"agree": 1, "disagree": 0}, "mean_difference": 0.105, "mean_absolute_difference_as_percent_of_the_mean_size": 1.9, "mean_absolute_difference_in_changes_between_members_as_percent_of_their_mean_size": 76.7}}}]}